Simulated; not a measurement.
{"formula": "C6H2CaO4S", "space_group": "Pbcm", "property": "band gap", "method": {"name": "HSE06, without phonons or spin–orbit coupling, but for the values that name the coupling", "program": "dft", "known_error": "In our tests on 150 semiconductors to which it gave 1 to 4 eV, HSE06 missed the measured gap by 0.3 eV on average, and was up to about 1 eV too narrow in ionic ones."}, "notes": ["HSE06's band edges were sought on its k-mesh, at points where the ground state's bands lie at or near their edges, and where its own levels pointed to a narrower gap. So a place that symmetry doesn't fix is usually taken from those bands, and is only rough.", "Coordinates of k are in the reciprocal axes of the conventional cell."], "values": {"band_gap_eV": 3.67, "gap_type": "indirect, but nearly direct", "valence_top_at": "near k = (0.33, 0, 0.17)", "conduction_bottom_at": "zone-boundary point k = (0.5, 0, 0)", "least_direct_gap_eV": 3.69, "least_direct_gap_at": "zone-boundary point k = (0.5, 0, 0)", "band_gap_with_spin_orbit_eV": 3.67}, "structure": {"cell": {"a": 5.333, "b": 6.816, "c": 18.079}, "sites": [["Ca", "4c", 0.1562, 0.25, 0], ["H", "8e", 0.1058, 0.5265, 0.1768], ["C", "8e", 0.0479, 0.5219, 0.7112], ["C", "8e", 0.2679, 0.5951, 0.6822], ["C", "8e", 0.3366, 0.6124, 0.6036], ["O", "8e", 0.1686, 0.5641, 0.5562], ["O", "8e", 0.4482, 0.1712, 0.5877], ["S", "4d", 0.4725, 0.8332, 0.25]], "relaxed_in": "r²SCAN+rVV10", "starting_structure": "a measured one from the Crystallography Open Database"}, "ground_state": {"method": "r²SCAN+rVV10", "program": "dft", "energy_above_hull_meV_per_atom": 182, "band_gap_eV": 2.98, "magnetic_order": "none"}, "notes_on_the_results": {"notes": ["At their nearest, the two edges' k-points lie 0.20 Å⁻¹ apart.", "Spin–orbit coupling doesn't change the gap in r²SCAN on this structure, and so is taken not to change HSE06's."]}, "run_times": {"this_property": ["HSE06 single point with band energies (56 atoms, 18 k-points, bands at 7 k-points): 43 s on 32 vCPUs (AMD EPYC).", "r²SCAN single point (56 atoms, 16 k-points): 21 s on 4 vCPUs (AMD EPYC).", "r²SCAN single point (56 atoms, 60 k-points): 16 s on 16 vCPUs (AMD EPYC).", "r²SCAN single point with band energies, 3 runs (56 atoms, 16 k-points): from 9 s (bands at 6 k-points) to 22 s (bands at 35 k-points) on 16 vCPUs (AMD EPYC), summing to 45 s.", "r²SCAN+SOC single point with band energies (56 atoms, 16 k-points, with a search for the band edges over many further k-points): 33 s on 16 vCPUs (AMD EPYC).", "Together these used 49 vCPU-minutes.", "Of these, the runs added for a study of the band edges with spin–orbit coupling (methods run: r²SCAN, r²SCAN+SOC) used 26 vCPU-minutes.", "A calculation may also rest on runs that weren't added for it."]}}